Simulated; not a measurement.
{"formula": "TlNpI6", "space_group": "C2/m", "property": "a calculation that gave no result", "of": {"calculation": "a calculation of field gradients", "settings": {"element": "I", "spin_orbit": false}}, "method": {"name": "a calculation of field gradients, for the crystal as relaxed in r²SCAN+rVV10", "program": "dft"}, "notes": ["The remaining notes are on the crystal's structure and ground state.", "A partly filled 5f shell has several states in r²SCAN, and a calculation can end in one that is up to 0.1 eV per atom above the lowest, with another gap and another ranking of the magnetic orders.", "The ground state's moments on neptunium are the spins alone, without the orbital moments that spin–orbit coupling brings. The real moments on neptunium, and their order, may be quite different, or they may vanish.", "r²SCAN+rVV10 can choose the wrong magnetic order, or give one to a crystal that really has none."], "structure": {"cell": {"a": 7.986, "b": 12.225, "c": 7.593, "beta": 106.15}, "sites": [["Tl", "2a", 0, 0, 0], ["Np", "2d", 0, 0.5, 0.5], ["I", "4i", 0.2316, 0, 0.6949], ["I", "8j", 0.1906, 0.3302, 0.7508]], "relaxed_in": "r²SCAN+rVV10", "starting_structure": "a calculated one from the Alexandria database"}, "ground_state": {"method": "r²SCAN+rVV10", "program": "dft", "energy_above_hull_meV_per_atom": 109, "magnetic_order": "antiferromagnetic"}, "notes_on_the_results": {"notes": ["The electrons settled in another state when they were calculated again.", "The remaining notes are on the crystal's structure and ground state.", "r²SCAN puts the filled 5f levels of neptunium too high and the empty ones too low, so the real gap may be much wider than r²SCAN's, as it was by 1.5 to 2 eV in our tests of three dioxides. The ground state leaves out spin–orbit coupling, which may narrow or close its gap."]}, "run_times": {"this_calculation": ["r²SCAN+rVV10 single point with electric field gradients, 2 runs (16 atoms, 54 k-points, spin-polarised): 2.3 to 4.0 min each on 16 vCPUs (Intel Xeon)."]}}